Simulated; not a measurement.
{"material": "amorphous B₂O₃ on Si", "family": "amorphous insulators on silicon, germanium and other cubic channels", "design": {"channel": "Si", "host": "B", "guest": null, "share": 0.1, "nitrogen": 0}, "what": "one periodic stack of amorphous B₂O₃ and Si(001), with two interfaces", "formula": "B58O103Si88", "method": "A stack is periodic, with two abrupt interfaces on Si(001), and has no native oxide, interlayer, hydrogen or fixed charge. The insulator has just enough extra anions to take the electrons of the faces' cut bonds. The insulator was melted and quenched between the faces by the learned potential PET-MAD, with every mass set to 25 u, under restraints that keep the channel whole, its back bonds free of anions, the anions apart and the film unpolarised. Then r²SCAN relaxed it for up to about eight steps at one k-point, with the channel's inner planes held, and lined up the two sides by the potentials at their atoms. The insulator's edges are medians over 6 cells of the glass alone, which PET-MAD quenched and r²SCAN relaxed. They are from PBE0 with 1/ε∞ of exact exchange, in one snapshot of PET-MAD's zero-point and 300 K vibrations. The channel's edges are HSE06's at r²SCAN's lattice, with the valence edge raised as spin–orbit coupling raises r²SCAN's. The code is our DFT code, but for the channel's lattice and spin–orbit shift and the glass's ε∞, which are VASP's.", "check_against_measurements": {"summary": "This method failed its check, against internal photoemission from one group on 12 channels and photoemission from seven groups on silicon. Between channels, a change in the insulator's conduction edge over the channel's valence edge was 0.68 eV off (root mean square), where 0.5 was allowed and predicting no change gives 0.70. A change of insulator was 0.69 eV off for electrons, against 0.64, and 0.87 for holes, against 0.92. Without silica, both were about twice as far off as predicting no change. Against internal photoemission, the conduction edges of insulators other than silica lay 0.5 eV too low on silicon, on average, and 0.5 eV too high on germanium. Barriers for holes were 0.7 eV too high on average, and Al₂O₃'s and HfO₂'s on silicon 0.9 to 2.3 eV too high. Nine of the alloy channels weren't compared, SiGe among them. The channel's gap, which the barrier for electrons subtracts, is unchecked, as are the density, the permittivity and the bonds.", "properties": {}}, "caveats": ["The potential feels no long-range field, and it sets where the ions near the interface end up, and so the interface's dipole. Melting eight pairs again in r²SCAN moved their mean barriers by up to 0.7 eV, and the standard errors leave that out.", "A stack has a gap if r²SCAN gives it over 0.3 eV at its one k-point. The others are averaged in, and the mean is unsound if they are the majority.", "By our own rule, a cell is partly crystallised if its cations' strongest Bragg peak is over half a perfect crystal's. Glassy ones have 0.15 to 0.4 of it, and some lie between.", "The hybrid's gaps of these glasses can miss those of real films by about 2 eV either way. Silica's is 9.9 eV against a measured 8.9 (Afanas'ev and Stesmans, 2000)."], "this_stack": {"electron_barrier_ev": 4.172, "hole_barrier_ev": 5.095, "r2scan_gap_at_one_k_point_ev": 0.802}, "mean_of_all_stacks": {"electron_barrier_ev": 3.426, "hole_barrier_ev": 5.84, "percent_with_a_gap": 100.0}, "partly_crystallised": false, "strongest_bragg_peak_of_the_cations": 0.201, "mean_atom_of_the_channel_faces": {"bonds_to_insulator_anions": 1.938, "bonds_to_insulator_cations": 0.0, "bonds_along_the_face": 0.0, "share_with_under_four_bonds": 0.062}, "largest_force_left_ev_angstrom": 1.308, "quench_ps": 13.8, "structure_from_learned_potential": {"lattice_angstrom": [[10.88, 0.0, 0.0], [0.0, 10.88, 0.0], [0.0, 0.0, 34.405]], "sites_fractional": [["Si", 0.9851, 0.9843, 0.3913], ["Si", 0.2667, 0.268, 0.3926], ["Si", 0.0247, 0.5269, 0.3953], ["Si", 0.2299, 0.7308, 0.393], ["Si", 0.5223, 0.028, 0.3966], ["Si", 0.7354, 0.2243, 0.392], ["Si", 0.4704, 0.4731, 0.3952], ["Si", 0.7832, 0.7755, 0.3968], ["Si", 0.1239, 0.3787, 0.3557], ["Si", 0.3782, 0.1256, 0.3555], ["Si", 0.1267, 0.8737, 0.354], ["Si", 0.3736, 0.6211, 0.3557], ["Si", 0.6246, 0.375, 0.3573], ["Si", 0.8741, 0.1211, 0.3524], ["Si", 0.6261, 0.8745, 0.3595], ["Si", 0.8777, 0.6281, 0.3565], ["Si", 0.0004, 0.2517, 0.3163], ["Si", 0.2523, 0.0009, 0.3164], ["Si", 0.9998, 0.7499, 0.3154], ["Si", 0.2493, 0.4998, 0.3154], ["Si", 0.5019, 0.2517, 0.3161], ["Si", 0.7458, 0.9952, 0.3157], ["Si", 0.5015, 0.7502, 0.3183], ["Si", 0.7499, 0.5012, 0.3179], ["Si", 0.125, 0.125, 0.2767], ["Si", 0.375, 0.375, 0.2767], ["Si", 0.125, 0.625, 0.2767], ["Si", 0.375, 0.875, 0.2767], ["Si", 0.625, 0.125, 0.2767], ["Si", 0.875, 0.375, 0.2767], ["Si", 0.625, 0.625, 0.2767], ["Si", 0.875, 0.875, 0.2767], ["Si", 0.0, 0.0, 0.2372], ["Si", 0.25, 0.25, 0.2372], ["Si", 0.0, 0.5, 0.2372], ["Si", 0.25, 0.75, 0.2372], ["Si", 0.5, 0.0, 0.2372], ["Si", 0.75, 0.25, 0.2372], ["Si", 0.5, 0.5, 0.2372], ["Si", 0.75, 0.75, 0.2372], ["Si", 0.125, 0.375, 0.1976], ["Si", 0.375, 0.125, 0.1976], ["Si", 0.125, 0.875, 0.1976], ["Si", 0.375, 0.625, 0.1976], ["Si", 0.625, 0.375, 0.1976], ["Si", 0.875, 0.125, 0.1976], ["Si", 0.625, 0.875, 0.1976], ["Si", 0.875, 0.625, 0.1976], ["Si", 0.0, 0.25, 0.1581], ["Si", 0.25, 0.0, 0.1581], ["Si", 0.0, 0.75, 0.1581], ["Si", 0.25, 0.5, 0.1581], ["Si", 0.5, 0.25, 0.1581], ["Si", 0.75, 0.0, 0.1581], ["Si", 0.5, 0.75, 0.1581], ["Si", 0.75, 0.5, 0.1581], ["Si", 0.125, 0.125, 0.1186], ["Si", 0.375, 0.375, 0.1186], ["Si", 0.125, 0.625, 0.1186], ["Si", 0.375, 0.875, 0.1186], ["Si", 0.625, 0.125, 0.1186], ["Si", 0.875, 0.375, 0.1186], ["Si", 0.625, 0.625, 0.1186], ["Si", 0.875, 0.875, 0.1186], ["Si", 0.9991, 0.9993, 0.0774], ["Si", 0.254, 0.2455, 0.0794], ["Si", 0.002, 0.4987, 0.0821], ["Si", 0.2474, 0.7537, 0.0792], ["Si", 0.5002, 0.0003, 0.079], ["Si", 0.752, 0.2474, 0.0794], ["Si", 0.5076, 0.4959, 0.0789], ["Si", 0.7511, 0.7491, 0.0782], ["Si", 0.1253, 0.3733, 0.0441], ["Si", 0.3777, 0.1238, 0.0385], ["Si", 0.1237, 0.8756, 0.0371], ["Si", 0.379, 0.6229, 0.0426], ["Si", 0.6314, 0.3708, 0.0387], ["Si", 0.8754, 0.1267, 0.0381], ["Si", 0.6331, 0.8819, 0.0383], ["Si", 0.8825, 0.6213, 0.0423], ["Si", 0.9915, 0.2704, 0.0024], ["Si", 0.2666, 0.9845, 0.9992], ["Si", 0.0284, 0.7156, 0.002], ["Si", 0.2382, 0.5093, 0.0068], ["Si", 0.5218, 0.23, 0.9994], ["Si", 0.7317, 0.0279, 0.9973], ["Si", 0.4682, 0.7845, 0.0099], ["Si", 0.7856, 0.4746, 0.0035], ["B", 0.8695, 0.9955, 0.5363], ["O", 0.88, 0.5805, 0.9145], ["O", 0.6703, 0.5994, 0.5614], ["B", 0.1593, 0.3567, 0.7006], ["B", 0.0927, 0.544, 0.6669], ["B", 0.1204, 0.5707, 0.5979], ["O", 0.2288, 0.5104, 0.5227], ["B", 0.7636, 0.5533, 0.9272], ["O", 0.6302, 0.1276, 0.4063], ["O", 0.9418, 0.0544, 0.5091], ["O", 0.1433, 0.1088, 0.4871], ["B", 0.1931, 0.1331, 0.8811], ["O", 0.141, 0.6177, 0.9965], ["B", 0.4193, 0.8001, 0.6234], ["O", 0.4627, 0.9914, 0.438], ["O", 0.107, 0.8704, 0.728], ["O", 0.1466, 0.6467, 0.8567], ["O", 0.3701, 0.0466, 0.8192], ["B", 0.0513, 0.9793, 0.736], ["B", 0.1156, 0.7661, 0.8478], ["O", 0.0289, 0.5147, 0.4975], ["O", 0.6154, 0.3685, 0.6791], ["O", 0.079, 0.0861, 0.7165], ["B", 0.9471, 0.9148, 0.8672], ["B", 0.6099, 0.515, 0.5835], ["O", 0.5088, 0.4521, 0.5721], ["O", 0.7314, 0.5441, 0.9655], ["B", 0.3859, 0.7246, 0.8837], ["O", 0.7859, 0.9651, 0.9584], ["O", 0.8873, 0.8806, 0.4067], ["B", 0.6343, 0.4308, 0.6502], ["B", 0.5209, 0.9651, 0.6609], ["O", 0.496, 0.0144, 0.876], ["B", 0.2832, 0.7252, 0.7473], ["O", 0.2096, 0.2447, 0.6946], ["O", 0.0424, 0.4182, 0.7991], ["O", 0.4967, 0.7503, 0.9011], ["O", 0.0544, 0.5822, 0.6312], ["B", 0.8095, 0.28, 0.468], ["O", 0.6725, 0.5313, 0.9015], ["O", 0.075, 0.6169, 0.6983], ["O", 0.9646, 0.4687, 0.4339], ["B", 0.6205, 0.2892, 0.5023], ["B", 0.1118, 0.3537, 0.7733], ["O", 0.7143, 0.9015, 0.4717], ["O", 0.4062, 0.8504, 0.4869], ["O", 0.3724, 0.2907, 0.553], ["O", 0.6755, 0.4808, 0.8351], ["B", 0.9729, 0.52, 0.7908], ["B", 0.1838, 0.833, 0.6986], ["B", 0.7721, 0.4666, 0.8101], ["O", 0.0766, 0.2175, 0.9691], ["O", 0.7468, 0.7142, 0.4391], ["O", 0.7445, 0.9982, 0.5336], ["B", 0.8961, 0.9805, 0.9377], ["B", 0.9861, 0.0015, 0.8035], ["O", 0.2907, 0.7759, 0.7103], ["O", 0.2046, 0.2072, 0.4309], ["B", 0.5993, 0.7742, 0.8785], ["O", 0.147, 0.8476, 0.6615], ["O", 0.0782, 0.074, 0.8178], ["O", 0.3602, 0.0327, 0.7528], ["O", 0.8907, 0.3534, 0.4874], ["O", 0.5501, 0.0027, 0.5021], ["O", 0.9239, 0.9345, 0.5665], ["B", 0.1811, 0.6334, 0.8948], ["B", 0.0953, 0.6031, 0.7374], ["O", 0.2126, 0.0454, 0.9613], ["B", 0.4311, 0.3712, 0.8764], ["O", 0.6228, 0.1264, 0.9855], ["O", 0.0969, 0.5953, 0.9213], ["O", 0.488, 0.9825, 0.698], ["O", 0.1421, 0.2901, 0.5588], ["B", 0.144, 0.1804, 0.8169], ["O", 0.368, 0.3691, 0.4074], ["O", 0.6617, 0.8815, 0.8782], ["B", 0.6657, 0.5676, 0.8634], ["O", 0.6761, 0.0574, 0.8386], ["O", 0.2944, 0.8033, 0.4292], ["B", 0.4332, 0.0312, 0.7851], ["B", 0.6567, 0.6272, 0.5231], ["O", 0.2972, 0.6686, 0.906], ["B", 0.2966, 0.6143, 0.5172], ["O", 0.0336, 0.8228, 0.8719], ["B", 0.1306, 0.1224, 0.4482], ["O", 0.2822, 0.0461, 0.6904], ["O", 0.5742, 0.569, 0.4998], ["O", 0.4349, 0.6837, 0.6103], ["O", 0.464, 0.2927, 0.9605], ["B", 0.3796, 0.3753, 0.947], ["O", 0.3509, 0.7702, 0.7778], ["O", 0.9665, 0.7245, 0.9587], ["O", 0.3122, 0.8629, 0.6161], ["O", 0.7691, 0.3715, 0.7843], ["O", 0.8885, 0.3744, 0.9885], ["O", 0.3066, 0.4407, 0.9716], ["O", 0.8702, 0.5419, 0.813], ["O", 0.7272, 0.7204, 0.5086], ["B", 0.9816, 0.6343, 0.9306], ["B", 0.4946, 0.3247, 0.5641], ["O", 0.1258, 0.4021, 0.7363], ["O", 0.1467, 0.4303, 0.6692], ["O", 0.9949, 0.5978, 0.7612], ["O", 0.7199, 0.2233, 0.4891], ["B", 0.3006, 0.7791, 0.8141], ["O", 0.7208, 0.1615, 0.7809], ["O", 0.0581, 0.5569, 0.5638], ["O", 0.5845, 0.2743, 0.5389], ["B", 0.3793, 0.0197, 0.7142], ["O", 0.5754, 0.0657, 0.6409], ["B", 0.5172, 0.3419, 0.8322], ["O", 0.1274, 0.6304, 0.4077], ["B", 0.3879, 0.0421, 0.8588], ["O", 0.1605, 0.2441, 0.7827], ["B", 0.0499, 0.9276, 0.5691], ["O", 0.1808, 0.8205, 0.8187], ["O", 0.9669, 0.9806, 0.7652], ["O", 0.6442, 0.6854, 0.8541], ["O", 0.4218, 0.4268, 0.8399], ["O", 0.3754, 0.7595, 0.8456], ["O", 0.5166, 0.5375, 0.4354], ["O", 0.5153, 0.8585, 0.6414], ["O", 0.1014, 0.8567, 0.5968], ["O", 0.1221, 0.9894, 0.5429], ["O", 0.3651, 0.398, 0.9084], ["O", 0.2916, 0.0547, 0.8835], ["B", 0.5534, 0.4896, 0.4704], ["B", 0.0971, 0.1006, 0.9474], ["B", 0.1895, 0.8554, 0.6248], ["B", 0.3328, 0.7736, 0.4659], ["O", 0.5185, 0.256, 0.6041], ["B", 0.685, 0.279, 0.7871], ["O", 0.0488, 0.0513, 0.4283], ["O", 0.9127, 0.9455, 0.8303], ["O", 0.5264, 0.2881, 0.8698], ["B", 0.6712, 0.9713, 0.5031], ["B", 0.7291, 0.7771, 0.4731], ["O", 0.5567, 0.0187, 0.7815], ["B", 0.4727, 0.9498, 0.4751], ["B", 0.2547, 0.294, 0.5563], ["B", 0.9638, 0.4446, 0.4728], ["O", 0.1943, 0.2185, 0.8507], ["O", 0.3595, 0.6674, 0.547], ["B", 0.1878, 0.1249, 0.7016], ["O", 0.5674, 0.3663, 0.4744], ["O", 0.2072, 0.629, 0.7546], ["O", 0.9947, 0.0187, 0.9577], ["B", 0.6112, 0.9869, 0.8641], ["O", 0.2942, 0.6648, 0.4809], ["O", 0.8171, 0.2693, 0.4287], ["O", 0.1022, 0.1312, 0.9071], ["O", 0.6625, 0.4978, 0.62], ["B", 0.5475, 0.163, 0.6225], ["B", 0.6508, 0.0767, 0.8006], ["O", 0.5645, 0.3008, 0.7986], ["B", 0.0678, 0.0528, 0.5132], ["O", 0.3732, 0.8769, 0.9889], ["B", 0.1039, 0.5196, 0.5289], ["B", 0.345, 0.6383, 0.5853], ["O", 0.8898, 0.9611, 0.8987], ["O", 0.2466, 0.5812, 0.6013]]}, "structure_after_r2scan": {"lattice_angstrom": [[10.88, 0.0, 0.0], [0.0, 10.88, 0.0], [0.0, 0.0, 34.405]], "sites_fractional": [["Si", 0.9857, 0.9811, 0.3913], ["Si", 0.266, 0.2688, 0.3901], ["Si", 0.0241, 0.5283, 0.3938], ["Si", 0.2297, 0.7292, 0.392], ["Si", 0.5219, 0.0307, 0.3951], ["Si", 0.7369, 0.2233, 0.3925], ["Si", 0.471, 0.4701, 0.395], ["Si", 0.7822, 0.7754, 0.3951], ["Si", 0.1232, 0.3802, 0.3547], ["Si", 0.3784, 0.1264, 0.3543], ["Si", 0.1274, 0.8736, 0.3538], ["Si", 0.3756, 0.6205, 0.3559], ["Si", 0.6271, 0.3746, 0.3579], ["Si", 0.8761, 0.1212, 0.3531], ["Si", 0.6251, 0.8755, 0.3592], ["Si", 0.8772, 0.6284, 0.3556], ["Si", 0.0004, 0.2513, 0.3159], ["Si", 0.2522, 0.0008, 0.3158], ["Si", 0.0003, 0.7504, 0.3149], ["Si", 0.2503, 0.5007, 0.3151], ["Si", 0.5035, 0.2528, 0.3157], ["Si", 0.747, 0.9962, 0.3158], ["Si", 0.5016, 0.7503, 0.3177], ["Si", 0.7498, 0.5007, 0.3173], ["Si", 0.125, 0.125, 0.2767], ["Si", 0.375, 0.375, 0.2767], ["Si", 0.125, 0.625, 0.2767], ["Si", 0.375, 0.875, 0.2767], ["Si", 0.625, 0.125, 0.2767], ["Si", 0.875, 0.375, 0.2767], ["Si", 0.625, 0.625, 0.2767], ["Si", 0.875, 0.875, 0.2767], ["Si", 0.0, 0.0, 0.2372], ["Si", 0.25, 0.25, 0.2372], ["Si", 0.0, 0.5, 0.2372], ["Si", 0.25, 0.75, 0.2372], ["Si", 0.5, 0.0, 0.2372], ["Si", 0.75, 0.25, 0.2372], ["Si", 0.5, 0.5, 0.2372], ["Si", 0.75, 0.75, 0.2372], ["Si", 0.125, 0.375, 0.1976], ["Si", 0.375, 0.125, 0.1976], ["Si", 0.125, 0.875, 0.1976], ["Si", 0.375, 0.625, 0.1976], ["Si", 0.625, 0.375, 0.1976], ["Si", 0.875, 0.125, 0.1976], ["Si", 0.625, 0.875, 0.1976], ["Si", 0.875, 0.625, 0.1976], ["Si", 0.0, 0.25, 0.1581], ["Si", 0.25, 0.0, 0.1581], ["Si", 0.0, 0.75, 0.1581], ["Si", 0.25, 0.5, 0.1581], ["Si", 0.5, 0.25, 0.1581], ["Si", 0.75, 0.0, 0.1581], ["Si", 0.5, 0.75, 0.1581], ["Si", 0.75, 0.5, 0.1581], ["Si", 0.125, 0.125, 0.1186], ["Si", 0.375, 0.375, 0.1186], ["Si", 0.125, 0.625, 0.1186], ["Si", 0.375, 0.875, 0.1186], ["Si", 0.625, 0.125, 0.1186], ["Si", 0.875, 0.375, 0.1186], ["Si", 0.625, 0.625, 0.1186], ["Si", 0.875, 0.875, 0.1186], ["Si", 0.9971, 0.0001, 0.0773], ["Si", 0.2504, 0.2488, 0.0793], ["Si", 0.0005, 0.5005, 0.082], ["Si", 0.2437, 0.7562, 0.0789], ["Si", 0.4961, 0.0026, 0.0788], ["Si", 0.75, 0.2484, 0.0798], ["Si", 0.5027, 0.4997, 0.0792], ["Si", 0.749, 0.7508, 0.0784], ["Si", 0.1215, 0.3756, 0.0432], ["Si", 0.37, 0.1244, 0.0381], ["Si", 0.1171, 0.8742, 0.0359], ["Si", 0.3718, 0.6229, 0.0417], ["Si", 0.6245, 0.3713, 0.0403], ["Si", 0.8722, 0.1281, 0.0381], ["Si", 0.6298, 0.8831, 0.0381], ["Si", 0.878, 0.6215, 0.0424], ["Si", 0.9842, 0.2747, 0.0022], ["Si", 0.2576, 0.987, 0.998], ["Si", 0.0196, 0.7129, 0.0004], ["Si", 0.2299, 0.5125, 0.0049], ["Si", 0.5149, 0.233, 0.0009], ["Si", 0.7243, 0.033, 0.9979], ["Si", 0.4575, 0.7921, 0.0119], ["Si", 0.7773, 0.4738, 0.0055], ["B", 0.8664, 0.9907, 0.5338], ["O", 0.8423, 0.5879, 0.9146], ["O", 0.6507, 0.6032, 0.562], ["B", 0.1588, 0.3909, 0.6964], ["B", 0.0666, 0.5686, 0.6604], ["B", 0.115, 0.5912, 0.5921], ["O", 0.2452, 0.5117, 0.5235], ["B", 0.7355, 0.5437, 0.9302], ["O", 0.6307, 0.1272, 0.4065], ["O", 0.9314, 0.0661, 0.509], ["O", 0.1249, 0.1381, 0.4858], ["B", 0.1913, 0.146, 0.881], ["O", 0.133, 0.618, 0.9915], ["B", 0.4139, 0.8236, 0.624], ["O", 0.4561, 0.9964, 0.436], ["O", 0.0438, 0.9279, 0.7168], ["O", 0.0872, 0.6722, 0.8529], ["O", 0.3496, 0.0459, 0.8183], ["B", 0.0206, 0.0409, 0.7315], ["B", 0.0725, 0.7953, 0.8457], ["O", 0.0568, 0.4961, 0.4917], ["O", 0.5919, 0.308, 0.6523], ["O", 0.0689, 0.1471, 0.7158], ["B", 0.9194, 0.9617, 0.8642], ["B", 0.6041, 0.52, 0.5861], ["O", 0.5161, 0.434, 0.585], ["O", 0.7114, 0.5429, 0.969], ["B", 0.3486, 0.6956, 0.8723], ["O", 0.7739, 0.9751, 0.9575], ["O", 0.8865, 0.8784, 0.4068], ["B", 0.6142, 0.4092, 0.635], ["B", 0.4963, 0.986, 0.6626], ["O", 0.4672, 0.9629, 0.8718], ["B", 0.2095, 0.7577, 0.7417], ["O", 0.2151, 0.2817, 0.6888], ["O", 0.0134, 0.4249, 0.791], ["O", 0.4643, 0.6994, 0.8872], ["O", 0.0391, 0.6023, 0.6235], ["B", 0.8096, 0.2817, 0.4693], ["O", 0.6485, 0.4961, 0.9063], ["O", 0.0196, 0.6349, 0.6902], ["O", 0.9579, 0.4716, 0.4319], ["B", 0.6185, 0.2833, 0.5038], ["B", 0.1082, 0.3791, 0.7694], ["O", 0.7041, 0.8926, 0.4707], ["O", 0.4095, 0.8525, 0.485], ["O", 0.3727, 0.3061, 0.548], ["O", 0.6842, 0.4119, 0.8442], ["B", 0.9259, 0.5105, 0.7815], ["B", 0.1232, 0.8774, 0.6904], ["B", 0.7508, 0.4242, 0.8107], ["O", 0.0677, 0.2218, 0.9683], ["O", 0.7412, 0.7096, 0.4365], ["O", 0.7417, 0.9873, 0.5321], ["B", 0.8774, 0.0011, 0.9349], ["B", 0.9735, 0.0599, 0.801], ["O", 0.2181, 0.8079, 0.7051], ["O", 0.1973, 0.2068, 0.4269], ["B", 0.5725, 0.7171, 0.8675], ["O", 0.1007, 0.8898, 0.6519], ["O", 0.0765, 0.1191, 0.8132], ["O", 0.325, 0.0395, 0.7519], ["O", 0.8902, 0.3601, 0.4872], ["O", 0.5491, 0.0097, 0.4994], ["O", 0.9288, 0.9194, 0.5604], ["B", 0.1345, 0.636, 0.8881], ["B", 0.0262, 0.6257, 0.7297], ["O", 0.2009, 0.0472, 0.9601], ["B", 0.4061, 0.3455, 0.8748], ["O", 0.6176, 0.1327, 0.9863], ["O", 0.0586, 0.5957, 0.9164], ["O", 0.4433, 0.9632, 0.6978], ["O", 0.1443, 0.3031, 0.5599], ["B", 0.1526, 0.2172, 0.8166], ["O", 0.3673, 0.3673, 0.4065], ["O", 0.6325, 0.8259, 0.864], ["B", 0.654, 0.5105, 0.8668], ["O", 0.6423, 0.0177, 0.8339], ["O", 0.2934, 0.803, 0.4282], ["B", 0.4008, 0.0208, 0.7829], ["B", 0.6324, 0.618, 0.5224], ["O", 0.2577, 0.6479, 0.8953], ["B", 0.3079, 0.6174, 0.5165], ["O", 0.9932, 0.8596, 0.8684], ["B", 0.1227, 0.1293, 0.4465], ["O", 0.2599, 0.0734, 0.6886], ["O", 0.5523, 0.5427, 0.5042], ["O", 0.4304, 0.7082, 0.6095], ["O", 0.4557, 0.2945, 0.9619], ["B", 0.3698, 0.3721, 0.9468], ["O", 0.2915, 0.7856, 0.7703], ["O", 0.9456, 0.724, 0.9587], ["O", 0.2995, 0.8749, 0.6253], ["O", 0.7415, 0.3355, 0.7826], ["O", 0.88, 0.3772, 0.988], ["O", 0.2976, 0.4452, 0.9692], ["O", 0.8277, 0.5198, 0.806], ["O", 0.6995, 0.7064, 0.5049], ["B", 0.9479, 0.6371, 0.9295], ["B", 0.4898, 0.3032, 0.5669], ["O", 0.1252, 0.4279, 0.7328], ["O", 0.1382, 0.4657, 0.6655], ["O", 0.9272, 0.5816, 0.7494], ["O", 0.7238, 0.2254, 0.4918], ["B", 0.2548, 0.7868, 0.8085], ["O", 0.6843, 0.128, 0.777], ["O", 0.0622, 0.5651, 0.5571], ["O", 0.587, 0.276, 0.5411], ["B", 0.3461, 0.0237, 0.7131], ["O", 0.5407, 0.1023, 0.6565], ["B", 0.485, 0.3085, 0.8299], ["O", 0.1267, 0.6304, 0.4074], ["B", 0.3709, 0.0293, 0.8574], ["O", 0.1805, 0.2913, 0.785], ["B", 0.0548, 0.9241, 0.562], ["O", 0.1462, 0.846, 0.8179], ["O", 0.9445, 0.0474, 0.7628], ["O", 0.6288, 0.6193, 0.8502], ["O", 0.4178, 0.4135, 0.8401], ["O", 0.3335, 0.7404, 0.8353], ["O", 0.5149, 0.5283, 0.4368], ["O", 0.5108, 0.893, 0.6364], ["O", 0.1218, 0.85, 0.5858], ["O", 0.119, 0.0019, 0.5382], ["O", 0.353, 0.3825, 0.9076], ["O", 0.2831, 0.0603, 0.8834], ["B", 0.5414, 0.4724, 0.4713], ["B", 0.0874, 0.1078, 0.9458], ["B", 0.1761, 0.8693, 0.621], ["B", 0.3352, 0.775, 0.4645], ["O", 0.4863, 0.2129, 0.5984], ["B", 0.6549, 0.2452, 0.7853], ["O", 0.0495, 0.043, 0.4293], ["O", 0.8985, 0.0095, 0.8282], ["O", 0.4745, 0.2405, 0.8646], ["B", 0.666, 0.9665, 0.5017], ["B", 0.7141, 0.7678, 0.4706], ["O", 0.5197, 0.9855, 0.7776], ["B", 0.4713, 0.9549, 0.4729], ["B", 0.2565, 0.305, 0.5551], ["B", 0.969, 0.4421, 0.4704], ["O", 0.2031, 0.2374, 0.852], ["O", 0.3691, 0.6751, 0.546], ["B", 0.1802, 0.1661, 0.6985], ["O", 0.5591, 0.3495, 0.4742], ["O", 0.1194, 0.6762, 0.7512], ["O", 0.9835, 0.0255, 0.9531], ["B", 0.5792, 0.937, 0.8571], ["O", 0.3002, 0.6656, 0.4801], ["O", 0.8168, 0.2647, 0.4302], ["O", 0.0974, 0.1458, 0.9056], ["O", 0.6651, 0.5119, 0.6252], ["B", 0.5354, 0.201, 0.6332], ["B", 0.6163, 0.0403, 0.7964], ["O", 0.5354, 0.2741, 0.796], ["B", 0.0574, 0.071, 0.5113], ["O", 0.3667, 0.8802, 0.9875], ["B", 0.1185, 0.5162, 0.5251], ["B", 0.3426, 0.6609, 0.5844], ["O", 0.8574, 0.0035, 0.8956], ["O", 0.2384, 0.6114, 0.5993]]}, "definitions": "The barrier for holes is the channel's valence edge less the insulator's, and that for electrons is the insulator's conduction edge less the channel's. By our own rule, the glass's valence edge passes over one filled level for every 20 anions, which in oxides usually puts it 0.2 to 0.7 eV under the highest, and with nitrogen can put it further. Its conduction edge passes over up to as many empty levels that are spread over fewer than ten atoms.", "run_times": ["r²SCAN and HSE06 on the channel's crystal in our DFT code (8 atoms): 26 s on 16 vCPUs (Intel Xeon).", "melt, quench and vibrations of the glass with PET-MAD, 6 runs (130 atoms): 1,594 to 1,760 s each on 4 vCPUs (Intel Xeon).", "r²SCAN relaxation of the glass in our DFT code, 6 runs (130 atoms): 505 to 1,236 s each on 16 vCPUs (AMD EPYC, Intel Xeon).", "levels of the glass in our DFT code, once with HSE06 and twice with dielectric-dependent PBE0, 6 runs (130 atoms): 222 to 370 s each on 16 vCPUs (AMD EPYC, Intel Xeon).", "melt and quench of the insulator on the channel with PET-MAD, 10 runs (249 atoms): 623 to 1,571 s each on 16 vCPUs (AMD EPYC, Intel Xeon).", "r²SCAN relaxation of the stack in our DFT code, 10 runs (249 atoms): 131 to 528 s each on 16 vCPUs (AMD EPYC, Intel Xeon)."]}